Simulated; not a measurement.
{"material": "amorphous Ti₈₅Pb₈Nb₇ oxide", "nominal_atomic_percent": {"Nb": 2.37, "O": 66.16, "Pb": 2.71, "Ti": 28.76}, "how_its_cells_were_made": "The learned potential PET-MAD-S 1.6 cooled 6 melts of about 100 atoms (starting temperature 3000 to 3400 K) at 65 to 74 K/ps, with its pressure corrected to DFT's, to 45% of their starting temperature, and then to 300 K in a few ps. VASP, in r²SCAN+rVV10 without spin, then relaxed each glass's atoms and volume at 0 K. Springs kept the hot anions from pairing. So fast a quench leaves more disorder than a real glass has, and the composition may really crystallise or unmix.", "cell": "Number 6 of 6. One cell's values scatter about the glass's.", "atoms_in_the_cell": {"Nb": 2, "O": 66, "Pb": 3, "Ti": 29}, "structure": {"method": "A learned potential's quench, last relaxed in r²SCAN+rVV10 by our DFT code.", "cubic_cell_side_angstrom": 10.395, "positions_angstrom": {"Nb": [[2.68, 2.98, 6.45], [6.95, 7.65, 4.36]], "O": [[1.35, 4.02, 7.7], [8.6, 8.72, 5.09], [3.94, 6.32, 10.24], [7.76, 3.8, 2.58], [4.03, 7.32, 2.4], [9.21, 0.7, 6.33], [6.98, 4.25, 7.18], [3.12, 7.85, 8.17], [8.4, 2.79, 0.18], [4.94, 1.22, 0.87], [3.91, 6.54, 5.83], [0.75, 2.45, 5.92], [6.53, 5.28, 9.31], [5.6, 3.79, 1.24], [7.75, 6.33, 5.71], [2.57, 4.44, 5.2], [0.22, 2.21, 8.8], [6.21, 1.21, 5.93], [5.75, 2.81, 9.14], [3.07, 1.31, 5.4], [9.18, 4.7, 8.74], [9.91, 4.96, 6.31], [1.31, 5.54, 9.96], [1.6, 10.16, 1.94], [7.07, 8.54, 2.59], [0.68, 8.68, 6.23], [4.27, 4.42, 3.13], [1.94, 8.56, 4.08], [5.89, 7.23, 7.5], [4.43, 0.05, 8.72], [7.34, 0.38, 9.84], [5.62, 6.41, 4.06], [8.18, 6.38, 3.27], [0.62, 7.38, 8.66], [0.02, 6.68, 4.58], [1.49, 7.66, 1.16], [3.77, 4.61, 8.14], [6.45, 6.27, 1.42], [8.31, 2.35, 8.02], [6.34, 4.24, 4.55], [9.17, 5.63, 0.92], [8.64, 3.16, 5.33], [4.62, 3.36, 6.03], [9.39, 9.93, 8.68], [7.1, 9.51, 7.54], [0.55, 0.18, 4.45], [5.25, 1.8, 3.48], [6.05, 9.22, 5.0], [9.94, 0.51, 0.66], [6.49, 8.31, 10.32], [9.75, 8.6, 2.57], [8.11, 0.75, 4.15], [3.28, 3.72, 0.23], [1.72, 0.07, 7.43], [1.48, 9.39, 9.68], [4.11, 9.96, 3.28], [0.65, 3.37, 0.8], [3.69, 8.84, 0.49], [3.76, 9.44, 5.9], [8.48, 7.19, 8.42], [10.22, 4.56, 3.26], [9.14, 8.09, 0.2], [2.91, 2.19, 8.23], [10.0, 2.08, 2.75], [2.56, 2.38, 2.55], [2.1, 1.5, 0.01]], "Pb": [[1.49, 6.2, 6.51], [1.98, 5.14, 2.08], [7.24, 0.55, 2.12]], "Ti": [[9.17, 1.35, 9.51], [4.94, 7.56, 0.78], [4.36, 2.59, 2.08], [7.72, 8.88, 9.09], [2.98, 8.81, 2.48], [2.68, 0.43, 9.02], [6.69, 3.07, 5.84], [7.69, 10.25, 5.93], [5.64, 1.05, 9.63], [4.45, 4.92, 4.92], [9.66, 1.55, 4.66], [0.24, 9.17, 1.05], [9.37, 3.71, 1.83], [1.79, 3.37, 9.54], [9.96, 3.26, 7.16], [9.84, 6.13, 9.65], [4.76, 0.43, 4.78], [4.33, 7.93, 6.86], [8.08, 7.25, 1.59], [10.33, 8.44, 4.34], [2.28, 7.38, 9.84], [9.16, 5.21, 4.65], [7.27, 6.12, 7.53], [4.66, 4.56, 9.57], [1.96, 10.0, 5.53], [6.22, 4.85, 2.61], [0.47, 9.15, 8.03], [7.49, 3.68, 9.14], [1.16, 1.59, 1.7]]}}, "density": {"method": "The volume that VASP's r²SCAN+rVV10 gave after the learned potential's quench.", "known_error": "It was 4% from the measured density (root mean square) in 45 oxide glasses and dense films.", "g_per_cm3": 4.81}, "thermal_conductivity": {"method": "Calculated by the harmonic theory of Allen and Feldman, in r²SCAN+rVV10 without spin, by our plane-wave PAW DFT code. That relaxed the cell's atoms again at its volume, to 0.003 eV/Å, and found its force constants by perturbation theory, at 500 eV and Γ. They were interpolated to 4×4×4 wavevectors, with the long-ranged forces of the Born charges. A mode's diffusivity sums its couplings to the others by the heat flux, and we gave that sum's delta function a Gaussian's standard deviation of 1.2 meV, which is four spacings of the lower half of the modes. The modes have Bose–Einstein statistics, and the structure is frozen at every temperature. Anharmonicity, the long free paths of sound waves, any electrons' heat and a film's interfaces are left out.", "known_error": "It usually reads low, and it failed its check on films. For about 55 bulk oxide glasses at room temperature, it gave a median 0.8 of the measured value, and 0.65 to 1.1 for eight in ten. About a quarter of those were measured as diffusivities, which we multiplied by our own heat capacities. For 19 oxide and nitride films the median was 0.8 too, but that range was 0.5 to 1.6, and it predicted the changes between one laboratory's films no better than assuming none. In–Zn and In–Ga–Zn oxides read 0.45 to 0.75, and no oxide of Hf or Zr could be checked. Other temperatures are nearly unchecked, and the cold values can be much lower still, as Si₃N₄'s was at 100 K.", "cautions": ["Some of these results are doubtful; see the notes after them."], "at_300_k_w_per_m_k": 1.18, "along_x_y_and_z_at_300_k_w_per_m_k": [1.3, 1.16, 1.1], "by_temperature_w_per_m_k": {"100 K": 0.517, "150 K": 0.772, "200 K": 0.958, "250 K": 1.09, "300 K": 1.18, "400 K": 1.3, "500 K": 1.37, "600 K": 1.41}, "notes_on_the_results": {"cautions": ["In this cell, some interpolated modes away from Γ are imaginary, and are left out."]}}, "dielectric_response": {"method": "Perturbation theory in r²SCAN+rVV10 by our DFT code, on a shifted 2×2×2 mesh, with the ions' part from the harmonic modes at Γ. One soft mode can dominate that part in a cell.", "known_error": "These weren't themselves checked against measurements. In 356 oxide cells both constants were a median 2% above those of a method in VASP, whose static constant erred by about 25% against measured oxides. That one was 1.6 to 1.8 times too high for five of nine films with much La or Zr, and only 0.4 to 0.6 of the four highest measured constants, those of Nb₂O₅, SrTa₂O₆, LaLuO₃ and a bismuth borate.", "electronic_dielectric_constant": 6.0, "static_dielectric_constant": 146.0, "mean_born_charges_e": {"Nb": 6.57, "O": -2.74, "Pb": 3.54, "Ti": 5.42}}, "run_times": ["r²SCAN+rVV10 relaxation, perturbation theory with a field and Allen–Feldman sums in our DFT code (100 atoms): 520 s on 16 vCPUs (AMD EPYC)."]}